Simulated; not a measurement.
{"formula": "Na3AmCl6", "space_group": "R3", "property": "magnetic ground state among collinear orders", "method": {"name": "r²SCAN+rVV10", "program": "dft", "known_error": "On compounds of Ce, Yb and the actinides in our tests, it told rightly whether a magnet has a net moment or is an antiferromagnet in 29 of 41, and gave moments to 30 of 43 that have no magnetic order."}, "notes": ["The moments are spins alone, and a site's is that within a sphere whose radius is about 0.4 of its atom's shortest bond.", "The values with spin–orbit coupling rest on a further run, with no atom moved and the spins started along c. All the others leave it out.", "Nearly all the compounds of Am from which the hull is built are copies of like elements' compounds, so a missing competing phase is likelier than usual.", "A partly filled 5f shell has several states in r²SCAN, and a calculation can end in one that is up to 0.1 eV per atom above the lowest, with another gap and another ranking of the magnetic orders. In our tests against measurement, r²SCAN bound trivalent americium too weakly, by about 0.8 eV for each Am atom, and tetravalent by 0.4. So it can make americium divalent where it really isn't.", "The moments on americium are the spins alone, without the orbital moment. In trivalent americium, the usual kind, the orbital moment cancels the spin, so americium may really have no moment.", "r²SCAN puts the filled 5f levels of americium too high and the empty ones too low, so the real gap may be much wider than r²SCAN's, as it was by 1.5 to 2 eV in our tests of three dioxides.", "The ground state's two gaps alone don't show whether spin–orbit coupling has inverted the bands.", "With spin–orbit coupling a gap in r²SCAN+rVV10 is usually too narrow, unless the bands are inverted, so it needn't be nearer the real one than the gap without."], "caution": "Some of these results are doubtful; see the notes after them.", "structure": {"cell": {"a": 6.931, "c": 18.804}, "sites": [["Na", "3a", 0, 0, 0], ["Na", "3a", 0, 0, 0.1984], ["Na", "3a", 0, 0, 0.4951], ["Am", "3a", 0, 0, 0.6925], ["Cl", "9b", 0.0306, 0.3507, 0.7655], ["Cl", "9b", 0.0305, 0.6651, 0.2658]], "relaxed_in": "r²SCAN+rVV10", "starting_structure": "a guess, made by putting other elements into another crystal's structure, with its cell estimated from like compounds, by learned potentials and a fit to DFT's volumes"}, "values": {"magnetic_order": "ferromagnetic", "kind_of_order_is_decided_in_this_method": false, "net_moment_μB_per_formula_unit": 6.0, "magnetisation_T": 0.27, "site_moments_μB": {"Am": 5.73}, "with_spin_orbit": {"sizes_of_spin_moments_μB": {"Am": 5.55}, "net_spin_moment_μB_per_formula_unit": 5.84}, "without_it_on_the_same_k_points": {"sizes_of_spin_moments_μB": {"Am": 5.73}, "net_spin_moment_μB_per_formula_unit": 6.0}, "list_of_orders_from_another_structure_or_filling": [{"order": "parallel spins", "energy_meV_per_magnetic_atom": 0}, {"order": "spins opposed in all of the Am–Am pairs at 6.85 Å, all at 6.96 Å and all at 7.39 Å", "energy_meV_per_magnetic_atom": 0.0}, {"order": "spins opposed in all of the Am–Am pairs at 6.85 Å, all at 6.96 Å and none at 7.39 Å", "energy_meV_per_magnetic_atom": 0.1}, {"order": "spins opposed in none of the Am–Am pairs at 6.85 Å, none at 6.96 Å and all at 7.39 Å", "energy_meV_per_magnetic_atom": 0.1}]}, "ground_state": {"method": "r²SCAN+rVV10", "program": "dft", "energy_above_hull_meV_per_atom": 31}, "notes_on_the_results": {"notes": ["By their coarse meshes of k-points, the list's energies can be several meV off.", "The runs in the list of orders had another structure, spin state or filling of the orbitals than the ground state, so their energies don't measure the coupling of its spins.", "The lowest orders that were compared lie within 1 meV per magnetic atom of each other, so in this method the crystal would order only below about 10 K, if at all, unless other pairs of spins couple more strongly.", "The magnetic order is undecided, since the lowest states are too close to rank with confidence. One of them has opposed spins and no net moment, and the values are for another.", "This is the lowest state found from 13 collinear starts. The list's distances and energies, per Am, are from rougher runs with fewer k-points, on one structure close to the final one. With the two compared states relaxed and with the full k-points, the best other state lies 0.2 meV per Am higher. The list leaves out further states, from +0.2 up.", "Parallel spins gain 189 meV per Am on leaving the crystal's symmetry, under which the electrons share a degenerate level's orbitals equally. That comes from filling some of those orbitals rather than others, together with the distortion, and mostly from the filling if the atoms hardly move.", "Spin–orbit coupling, which the search of orders leaves out, splits an f shell's levels by itself, so the real crystal may gain nothing by distorting.", "A distortion to a lower symmetry strains the crystal by up to 1.3% and shifts atoms by up to 0.04 Å, which is averaged out in the structure that is given."]}}